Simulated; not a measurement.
{"series": "Ions by the loss of Me from MMe3(OiPr), in the gas", "what_changes": "the central atom, M", "about": "These values are gathered from the members' own records, and the series may have further members that aren't given here. A pair of members is compared in the methods that have both. The methods disagree on it if two put it in opposite orders, each by more than any stated margin, and it's otherwise too close to tell if one is within that margin. Signs are counted likewise. A percentage is null where the mean size is within the margin. Agreement between methods doesn't show that they're right.", "quantities": [{"quantity": "the threshold at 0 K of dissociative attachment, with the electron on what is lost, in eV", "methods_and_checks": ["A threshold is the least energy that an electron has to bring for the parts at rest, with no barrier or resonance calculated, and a negative one means that the step gives out energy. Single points in PySCF, in a triple-zeta basis with diffuse functions (quadruple zeta for CCSD(T)), on ωB97X-D3(BJ) structures, with a shared spin–orbit shift and, unless the value is vertical, zero-point energy. A member may never have been made. Each ion has the lowest form that any start reached. Other isomers weren't searched for, and may lie lower. Thresholds of attachment aren't checked against measurements."], "members": [{"member": "e⁻ + SiMe3(OiPr) → SiMe2(OiPr) + CH3⁻", "ωB97M-V": 4.01, "PBE0-D3(BJ)": 3.9, "r²SCAN-D4": 3.78, "B2GP-PLYP-D3(BJ)": 3.93, "CCSD(T)": 3.93}, {"member": "e⁻ + GeMe3(OiPr) → GeMe2(OiPr) + CH3⁻", "ωB97M-V": 3.36, "PBE0-D3(BJ)": 3.38, "r²SCAN-D4": 3.24, "B2GP-PLYP-D3(BJ)": 3.41}, {"member": "e⁻ + SnMe3(OiPr) → SnMe2(OiPr) + CH3⁻", "ωB97M-V": 2.89, "PBE0-D3(BJ)": 2.89, "r²SCAN-D4": 2.73, "B2GP-PLYP-D3(BJ)": 2.91}], "agreement": {"margin": 0.05, "all methods": {"on_each_member's_sign": {"agree": 3, "disagree": 0}, "on_each_pair's_order": {"agree": 3, "disagree": 0}}, "PBE0-D3(BJ) against ωB97M-V": {"on_each_member's_sign": {"agree": 3, "disagree": 0}, "on_each_pair's_order": {"agree": 3, "disagree": 0}, "mean_difference": -0.03, "mean_absolute_difference_as_percent_of_the_mean_size": 1.3, "mean_absolute_difference_in_changes_between_members_as_percent_of_their_mean_size": 11.6}, "r²SCAN-D4 against ωB97M-V": {"on_each_member's_sign": {"agree": 3, "disagree": 0}, "on_each_pair's_order": {"agree": 3, "disagree": 0}, "mean_difference": -0.17, "mean_absolute_difference_as_percent_of_the_mean_size": 5.0, "mean_absolute_difference_in_changes_between_members_as_percent_of_their_mean_size": 9.8}, "B2GP-PLYP-D3(BJ) against ωB97M-V": {"on_each_member's_sign": {"agree": 3, "disagree": 0}, "on_each_pair's_order": {"agree": 3, "disagree": 0}, "mean_difference": -0.00333, "mean_absolute_difference_as_percent_of_the_mean_size": 1.5, "mean_absolute_difference_in_changes_between_members_as_percent_of_their_mean_size": 11.6}}}, {"quantity": "the threshold at 0 K of dissociative ionisation, in eV", "methods_and_checks": ["A threshold is the least energy that an electron has to bring for the parts at rest, with no barrier or resonance calculated, and a negative one means that the step gives out energy. Single points in PySCF, in a triple-zeta basis with diffuse functions (quadruple zeta for CCSD(T)), on ωB97X-D3(BJ) structures, with a shared spin–orbit shift and, unless the value is vertical, zero-point energy. A member may never have been made. Each ion has the lowest form that any start reached. Other isomers weren't searched for, and may lie lower. The check that follows covers only the members that are marked as within it. On 16 measured thresholds of dissociative ionisation (of halomethanes, three hydrides and three carbonyls), ωB97M-V is off by a mean of 0.25 eV (2.1%), which passes the limit of 3% that was set beforehand, as do its trends."], "members": [{"member": "e⁻ + SiMe3(OiPr) → SiMe2(OiPr)⁺ + CH3 + 2 e⁻", "ωB97M-V": 9.74, "PBE0-D3(BJ)": 9.69, "r²SCAN-D4": 9.56, "B2GP-PLYP-D3(BJ)": 9.65, "CCSD(T)": 9.83}, {"member": "e⁻ + GeMe3(OiPr) → GeMe2(OiPr)⁺ + CH3 + 2 e⁻", "ωB97M-V": 9.56, "PBE0-D3(BJ)": 9.47, "r²SCAN-D4": 9.35, "B2GP-PLYP-D3(BJ)": 9.48}, {"member": "e⁻ + SnMe3(OiPr) → SnMe2(OiPr)⁺ + CH3 + 2 e⁻", "ωB97M-V": 9.35, "PBE0-D3(BJ)": 9.21, "r²SCAN-D4": 9.08, "B2GP-PLYP-D3(BJ)": 9.22}], "agreement": {"margin": 0.05, "all methods": {"on_each_member's_sign": {"agree": 3, "disagree": 0}, "on_each_pair's_order": {"agree": 3, "disagree": 0}}, "PBE0-D3(BJ) against ωB97M-V": {"on_each_member's_sign": {"agree": 3, "disagree": 0}, "on_each_pair's_order": {"agree": 3, "disagree": 0}, "mean_difference": -0.0933, "mean_absolute_difference_as_percent_of_the_mean_size": 1.0, "mean_absolute_difference_in_changes_between_members_as_percent_of_their_mean_size": 23.1}, "r²SCAN-D4 against ωB97M-V": {"on_each_member's_sign": {"agree": 3, "disagree": 0}, "on_each_pair's_order": {"agree": 3, "disagree": 0}, "mean_difference": -0.22, "mean_absolute_difference_as_percent_of_the_mean_size": 2.3, "mean_absolute_difference_in_changes_between_members_as_percent_of_their_mean_size": 23.1}, "B2GP-PLYP-D3(BJ) against ωB97M-V": {"on_each_member's_sign": {"agree": 3, "disagree": 0}, "on_each_pair's_order": {"agree": 3, "disagree": 0}, "mean_difference": -0.1, "mean_absolute_difference_as_percent_of_the_mean_size": 1.0, "mean_absolute_difference_in_changes_between_members_as_percent_of_their_mean_size": 12.8}}}, {"quantity": "the threshold at 0 K of dissociative attachment, with the electron on what remains, in eV", "methods_and_checks": ["A threshold is the least energy that an electron has to bring for the parts at rest, with no barrier or resonance calculated, and a negative one means that the step gives out energy. Single points in PySCF, in a triple-zeta basis with diffuse functions (quadruple zeta for CCSD(T)), on ωB97X-D3(BJ) structures, with a shared spin–orbit shift and, unless the value is vertical, zero-point energy. A member may never have been made. Each ion has the lowest form that any start reached. Other isomers weren't searched for, and may lie lower. Thresholds of attachment aren't checked against measurements."], "members": [{"member": "e⁻ + SiMe3(OiPr) → SiMe2(OiPr)⁻ + CH3", "ωB97M-V": 3.0, "PBE0-D3(BJ)": 2.97, "r²SCAN-D4": 2.84, "B2GP-PLYP-D3(BJ)": 2.99, "CCSD(T)": 2.94}, {"member": "e⁻ + GeMe3(OiPr) → GeMe2(OiPr)⁻ + CH3", "ωB97M-V": 1.8, "PBE0-D3(BJ)": 1.83, "r²SCAN-D4": 1.62, "B2GP-PLYP-D3(BJ)": 1.83}, {"member": "e⁻ + SnMe3(OiPr) → SnMe2(OiPr)⁻ + CH3", "ωB97M-V": 0.96, "PBE0-D3(BJ)": 0.94, "r²SCAN-D4": 0.71, "B2GP-PLYP-D3(BJ)": 0.89}], "agreement": {"margin": 0.05, "all methods": {"on_each_member's_sign": {"agree": 3, "disagree": 0}, "on_each_pair's_order": {"agree": 3, "disagree": 0}}, "PBE0-D3(BJ) against ωB97M-V": {"on_each_member's_sign": {"agree": 3, "disagree": 0}, "on_each_pair's_order": {"agree": 3, "disagree": 0}, "mean_difference": -0.00667, "mean_absolute_difference_as_percent_of_the_mean_size": 1.4, "mean_absolute_difference_in_changes_between_members_as_percent_of_their_mean_size": 2.9}, "r²SCAN-D4 against ωB97M-V": {"on_each_member's_sign": {"agree": 3, "disagree": 0}, "on_each_pair's_order": {"agree": 3, "disagree": 0}, "mean_difference": -0.197, "mean_absolute_difference_as_percent_of_the_mean_size": 10.2, "mean_absolute_difference_in_changes_between_members_as_percent_of_their_mean_size": 4.4}, "B2GP-PLYP-D3(BJ) against ωB97M-V": {"on_each_member's_sign": {"agree": 3, "disagree": 0}, "on_each_pair's_order": {"agree": 3, "disagree": 0}, "mean_difference": -0.0167, "mean_absolute_difference_as_percent_of_the_mean_size": 1.9, "mean_absolute_difference_in_changes_between_members_as_percent_of_their_mean_size": 4.9}}}]}